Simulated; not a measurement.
{"material": "amorphous Ni₇₁Hf₁₅Al₁₄", "nominal_atomic_percent": {"Al": 14.0, "Hf": 15.0, "Ni": 71.0}, "how_its_cells_were_made": "The learned potential PET-MAD-S 1.6 cooled 6 melts of about 100 atoms (starting temperature 2100 to 2500 K) at 23 to 27 K/ps, with its pressure corrected to DFT's, to 45% of their starting temperature, and then to 300 K in a few ps. VASP, in r²SCAN at one k-point, with collinear spin from a ferromagnetic start, then relaxed each glass's atoms and volume at 0 K. So fast a quench leaves more disorder than a real glass has, and the composition may really crystallise or unmix.", "cell": "Number 2 of 6. One cell's values scatter about the glass's.", "atoms_in_the_cell": {"Al": 14, "Hf": 15, "Ni": 71}, "structure": {"method": "A learned potential's quench, relaxed in r²SCAN by VASP.", "cubic_cell_side_angstrom": 10.749, "positions_angstrom": {"Al": [[9.58, 5.39, 8.0], [2.98, 2.85, 0.59], [9.86, 4.21, 10.71], [10.66, 0.15, 0.67], [5.93, 6.12, 8.93], [1.35, 3.36, 2.62], [2.04, 7.0, 10.04], [4.88, 4.17, 7.34], [3.68, 5.45, 1.09], [8.0, 6.36, 5.62], [6.66, 1.4, 10.75], [10.7, 5.2, 4.25], [5.04, 0.7, 5.54], [9.83, 9.86, 3.97]], "Hf": [[9.24, 3.31, 2.57], [2.16, 0.75, 9.46], [6.26, 4.54, 2.88], [9.11, 2.57, 6.77], [10.17, 10.49, 8.0], [1.22, 8.77, 5.78], [4.77, 1.35, 2.76], [6.43, 8.89, 5.95], [2.16, 1.35, 4.63], [1.38, 3.9, 8.95], [9.67, 8.2, 1.56], [5.39, 0.33, 8.35], [3.5, 7.07, 7.58], [3.72, 9.24, 1.52], [6.52, 7.67, 1.52]], "Ni": [[7.19, 1.93, 2.31], [7.99, 5.46, 9.67], [5.6, 8.37, 8.3], [1.48, 4.9, 0.56], [6.12, 3.66, 9.36], [6.03, 9.46, 10.32], [1.67, 9.4, 0.14], [10.4, 6.45, 10.13], [10.59, 0.5, 5.65], [0.33, 4.46, 6.47], [2.68, 4.55, 6.99], [4.38, 6.82, 2.76], [2.09, 5.64, 3.08], [1.01, 2.24, 7.01], [3.86, 9.62, 6.84], [4.45, 3.0, 5.03], [10.26, 6.75, 5.97], [1.94, 0.11, 6.99], [0.12, 7.56, 3.73], [8.41, 3.25, 9.1], [5.23, 3.16, 0.89], [7.84, 8.65, 3.51], [0.64, 2.44, 0.58], [7.53, 3.7, 0.63], [4.39, 0.67, 0.16], [7.93, 1.06, 8.7], [7.78, 7.16, 7.75], [8.98, 1.81, 0.34], [0.0, 2.83, 4.7], [9.07, 8.9, 6.05], [8.31, 5.9, 1.12], [7.81, 9.45, 8.29], [6.93, 0.07, 4.02], [4.5, 7.34, 10.46], [5.94, 5.43, 0.41], [8.09, 7.81, 10.11], [6.35, 2.35, 7.03], [2.29, 0.76, 1.72], [5.39, 9.06, 3.49], [5.71, 6.45, 6.55], [3.51, 2.02, 7.01], [1.9, 6.32, 5.47], [8.61, 6.33, 3.36], [4.04, 2.57, 9.24], [1.58, 8.84, 8.4], [3.67, 9.33, 9.44], [2.18, 3.9, 4.83], [3.38, 10.0, 4.28], [8.56, 4.14, 4.88], [7.37, 4.65, 7.42], [1.43, 7.34, 1.54], [4.1, 7.78, 5.17], [7.76, 0.35, 6.33], [1.12, 9.61, 2.65], [6.21, 6.86, 4.19], [10.01, 7.9, 8.02], [6.29, 4.55, 5.35], [2.46, 7.92, 3.58], [6.41, 10.32, 1.71], [3.76, 5.02, 9.49], [3.71, 3.81, 2.9], [6.75, 2.36, 4.65], [8.35, 10.18, 10.59], [1.07, 6.38, 7.83], [0.14, 1.19, 2.89], [4.12, 5.43, 4.84], [10.53, 5.58, 1.95], [8.84, 1.4, 4.25], [10.41, 1.92, 9.2], [8.7, 0.03, 2.15], [10.34, 8.89, 10.02]]}}, "density": {"method": "The volume that VASP's r²SCAN gave after the learned potential's quench.", "known_error": "Against 31 measured amorphous metals it was 3% high on average, and its root-mean-square error in a change was 9%.", "g_per_cm3": 9.66}}